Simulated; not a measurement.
{"formula": "BaIn2Sn8", "space_group": "C2/m", "property": "plasma frequency and Fermi velocity", "method": {"name": "r²SCAN", "program": "The DFT code and BoltzTraP2 26.3.1", "known_error": "In our tests on 28 metals, its plasma frequencies missed the measured ones by 13% in the median and were mostly too high, most of all in the magnets Fe and FeSn, at 1.7 and 2.6 times the measured."}, "notes": ["BoltzTraP2 interpolated the bands from 3877 irreducible k-points. The sums over the Fermi surface are at 300 K, without spin–orbit coupling. The plasma frequency is Drude's, unscreened. All electrons are taken to have one mean free path λ, which isn't calculated. Correlations that make electrons heavier are left out.", "The remaining notes are on the crystal's structure and ground state.", "r²SCAN puts grey tin, the reference for Sn, about 0.1 eV per atom too far below white tin, the metal (against the real difference in Mehl et al., arXiv:2010.07168). So a metal's formation energy can be about 0.1 eV too high for each Sn atom, as our fit to measured intermetallics also finds, with a wide scatter. That changes its energy above the hull only where elemental Sn is a competing phase."], "caution": "The crystal's structure or ground state is in some doubt; see the notes after the results.", "values": {"plasma_frequency_eV": 4.73, "rms_fermi_velocity_1e5_m_per_s": 7.88, "resistivity_times_mean_free_path_1e-16_ohm_m2": 18.5, "lowest_plasma_frequency_eV": 3.17, "highest_plasma_frequency_eV": 5.9, "resistivity_times_mean_free_path_along_best_axis_1e-16_ohm_m2": 12.1, "resistivity_times_mean_free_path_along_worst_axis_1e-16_ohm_m2": 38.0}, "structure": {"cell": {"a": 8.247, "b": 7.07, "c": 11.622, "beta": 98.29}, "sites": [["Ba", "2a", 0, 0, 0], ["In", "4i", 0.3726, 0, 0.5812], ["Sn", "4i", 0.0892, 0, 0.3753], ["Sn", "4i", 0.4466, 0, 0.8741], ["Sn", "8j", 0.1796, 0.2591, 0.7525]], "relaxed_in": "r²SCAN", "starting_structure": "a calculated one from the Alexandria database"}, "ground_state": {"method": "r²SCAN", "program": "dft", "energy_above_hull_meV_per_atom": 142, "magnetic_order": "none"}, "notes_on_the_results": {"notes": ["The plasma frequency is 5.90 eV along a, 4.71 along b and 3.17 normal to the ab plane, with a root mean square of 4.73. On their own k-mesh, these sums have 0.42 states per eV and atom at the Fermi level.", "The resistivity times λ is 12.1 × 10⁻¹⁶ Ω m² at 2° from a, 18.9 along b and 38.0 at 2° from the normal to the ab plane, with a harmonic mean of 18.5.", "The remaining notes are on the crystal's structure and ground state.", "The crystal's relaxation moved far from the starting structure."]}, "run_times": {"this_property": ["r²SCAN single point with band energies, 10 runs (11 atoms, 147 k-points): from 11 s (bands at 70 k-points) to 77 s (bands at 1,938 k-points) on 16 vCPUs (AMD EPYC), summing to 6.1 min.", "BoltzTraP2, band interpolation and Boltzmann transport, 4 runs (11 atoms): from 4 s (7 bands, 70 irreducible k-points) to 14 s (8 bands, 1,357 irreducible k-points) on 4 vCPUs (Intel Xeon), summing to 33 s.", "BoltzTraP2, band interpolation and Boltzmann transport (11 atoms, 8 bands, 3,877 irreducible k-points): 41 s on 32 vCPUs (AMD EPYC).", "Together these used 2.0 vCPU-hours."]}}